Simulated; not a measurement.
{"formula": "Ag2CdSnSeS3", "space_group": "Cm", "property": "dielectric response", "method": {"name": "r²SCAN perturbation theory for the field, and r²SCAN+rVV10 finite displacements for the vibrations, at 0 K", "program": "dft"}, "notes": ["In our tests on crystals that have gaps under 1.5 eV and no Pb or Bi, the electronic permittivity was up to 40% off.", "The indices and the reflectance, at normal incidence, hold well below the gap and above the vibrations, and the polarisability is by Clausius and Mossotti's relation. A single permittivity is a mean over directions, and the single index and the reflectance follow from the mean electronic permittivity. The principal indices are listed lowest first, and the birefringence is their spread.", "Tensors have x along a and y in the plane of a and b, and a Born tensor is that of the atom at its site's listed position, with a row for each direction of the field. An element's sites are numbered in the structure's order.", "The listed frequencies are harmonic, at Γ and transverse, with each degenerate set given once. Stability away from Γ wasn't calculated.", "The static permittivity is for a cell that keeps its shape, so it leaves out any part from a piezoelectric strain.", "The values leave out spin–orbit coupling.", "The remaining notes are on the crystal's structure and ground state.", "r²SCAN+rVV10 puts Cu's and Ag's filled d levels too high, so such a compound's gap is typically 0.6 to 1.1 eV too narrow, and can close."], "caution": "Some of these results are doubtful; see the notes after them.", "values": {"static_permittivity": 10.4, "electronic_permittivity": 7.41, "ionic_permittivity": 2.99, "refractive_index": 2.72, "principal_refractive_indices": [2.691, 2.715, 2.762], "birefringence": 0.071, "reflectance_below_the_gap": 0.214, "electronic_polarisability_Å3_per_formula_unit": 32.4, "static_permittivity_tensor": [[10.8, 0, 0.05], [0, 10.8, 0], [0.05, 0, 9.58]], "electronic_permittivity_tensor": [[7.41, 0, 0.1], [0, 7.24, 0], [0.1, 0, 7.58]], "born_charges_e": [{"site": "Ag", "mean": 1.16, "tensor": [[1.15, 0.11, 0], [-0.12, 1.12, -0.01], [0.02, -0.05, 1.21]]}, {"site": "Cd", "mean": 2.29, "tensor": [[2.61, 0, -0.06], [0, 2.57, 0], [0.02, 0, 1.7]]}, {"site": "Sn", "mean": 3.07, "tensor": [[3.16, 0, 0.08], [0, 3.1, 0], [-0.09, 0, 2.96]]}, {"site": "Se", "mean": -1.7, "tensor": [[-2.45, 0, -0.2], [0, -1.08, 0], [-0.29, 0, -1.59]]}, {"site": "S1", "mean": -1.97, "tensor": [[-2.83, 0, 0.24], [0, -1.34, 0], [0.34, 0, -1.75]]}, {"site": "S2", "mean": -2.01, "tensor": [[-1.39, -0.09, -0.03], [0, -2.75, -0.27], [-0.01, -0.37, -1.87]]}], "infrared_active_frequencies_cm-1": [27, 31, 40, 53, 60, 63, 109, 126, 130, 146, 172, 211, 215, 225, 249, 258, 261, 269, 323, 325, 337], "permittivity_that_each_adds": [0.0, 0.06, 0.07, 0.03, 0.03, 0.01, 0.15, 0.21, 0.14, 0.18, 0.32, 0.42, 0.21, 0.03, 0.2, 0.29, 0.01, 0.06, 0.27, 0.09, 0.21], "other_optical_frequencies_cm-1": [], "highest_polar_longitudinal_frequency_cm-1": 353}, "structure": {"cell": {"a": 8.214, "b": 8.092, "c": 7.252, "beta": 124.16}, "sites": [["Ag", "4b", 0, 0.2295, 0], ["Cd", "2a", 0.4849, 0, 0.481], ["Sn", "2a", 0.9853, 0, 0.4856], ["Se", "2a", 0.3576, 0, 0.7452], ["S", "2a", 0.8603, 0, 0.7182], ["S", "4b", 0.3681, 0.261, 0.2417]], "relaxed_in": "r²SCAN+rVV10", "starting_structure": "a calculated one from the Open Quantum Materials Database"}, "ground_state": {"method": "r²SCAN+rVV10", "program": "dft", "energy_above_hull_meV_per_atom": 23, "magnetic_order": "none"}, "notes_on_the_results": {"notes": ["The least direct gap is only 0.48 eV in r²SCAN, whose gaps are usually too narrow, so the electronic permittivity and the figures that follow from it may be too large. In our tests r²SCAN's ε∞ was 7% above measurement in GaAs, but 29% in Cu₂O, whose band edge has d states.", "Of the 2.99 that the ions add to the mean permittivity, 0.42 comes from the vibration at 211 cm⁻¹ (kinetic energy 69% S, 12% Sn and 11% Ag), 0.32 from that at 172 cm⁻¹ (68% Se and 22% Cd) and 0.29 from that at 258 cm⁻¹ (83% S and 11% Cd). The lowest vibration that adds 0.1 or more is at 109 cm⁻¹ (46% Ag, 19% Se, 18% Sn and 15% Cd), and adds 0.15. The polar vibrations' mean frequency, weighted by what each adds and taken over inverse squares, is 143 cm⁻¹. That leaves out those under 40 cm⁻¹, which together add only 0.07.", "The lowest optical vibration's kinetic energy is 45% Ag, 29% Cd and 10% Sn, and the highest one's 80% S and 19% Sn."], "on_the_method": {"known_error": "In our tests against measurements, in r²SCAN, electronic permittivities over 5, in transition metals' compounds, were typically 16% too high (12 crystals), and static ones under 20 in those compounds were 13% off (10, mostly measured at room temperature)."}}, "run_times": {"this_property": ["r²SCAN+rVV10 finite-difference Γ-point phonons with their ground state (8 atoms, 180 k-points): 2.9 min on 16 vCPUs (AMD EPYC).", "r²SCAN DFPT permittivity and Born charges with their ground state (8 atoms, 180 k-points, 180-point k-mesh for the density and further k-points of its own for the field's response): 99 s on 16 vCPUs (AMD EPYC).", "Together these used 73 vCPU-minutes."]}}